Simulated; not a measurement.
{"formula": "C9H24Ga2N2", "space_group": "P2/c", "property": "Bader charges", "method": {"name": "r²SCAN+rVV10, with Bader's analysis of the density", "program": "our DFT code", "known_error": "In our tests on over 100 crystals, our DFT code's and VASP's mean charges of an element differed by 0.01 e in the median, and by about 0.3 e at most, in perchlorates, where our DFT code's match a calculation with all the electrons."}, "notes": ["Sites are numbered by element in the order of the structure's list, and are given only where an element's atoms differ by 0.05 e or more.", "A Bader charge is not an oxidation state: in a salt it's usually smaller, and in an alloy it also counts how the atoms share the space.", "Our own script averages the atoms' charges, and gives any maximum of the density on a bond between two like atoms of a non-metal or metalloid to those atoms.", "The remaining notes are on the crystal's structure and ground state.", "In a crystal of molecules, the gap in r²SCAN+rVV10 was typically 35 to 45% narrower than by G₀W₀ in our tests."], "structure": {"cell": {"a": 7.586, "b": 7.204, "c": 12.528, "beta": 114.56}, "sites": [["N", "4g", 0.1711, 0.1941, 0.2909], ["H", "4g", -0.0057, 0.0154, 0.6773], ["H", "4g", 0.1639, 0.3291, 0.8151], ["H", "4g", 0.1655, 0.2819, 0.6205], ["H", "4g", 0.1797, 0.0796, 0.5454], ["H", "4g", 0.1972, 0.2907, 0.9616], ["H", "4g", 0.2249, 0.2154, 0.1397], ["H", "4g", 0.2685, 0.4211, 0.2236], ["H", "4g", 0.3815, 0.3984, 0.9327], ["H", "4g", 0.3454, 0.003, 0.4188], ["H", "4g", 0.3795, 0.2338, 0.6027], ["H", "4g", 0.3655, -0.01, 0.2824], ["H", "4g", 0.4728, 0.1786, 0.3798], ["Ga", "4g", 0.1125, 0.3669, 0.4096], ["C", "2e", 0, 0.0728, 0.25], ["C", "4g", 0.1687, 0.3046, 0.1895], ["C", "4g", 0.2245, 0.3883, 0.9034], ["C", "4g", 0.2214, 0.2262, 0.5594], ["C", "4g", 0.3494, 0.0842, 0.3465]], "relaxed_in": "r²SCAN+rVV10", "starting_structure": "a measured one from the Crystallography Open Database"}, "values": {"mean_charges_e": {"N": -1.12, "H": 0.01, "Ga": 1.34, "C": -0.08}, "charges_of_unlike_sites_e": {"H1": 0.05, "H2": 0.0, "H3": 0.0, "H4": -0.02, "H5": -0.01, "H6": -0.01, "H7": 0.02, "H8": 0.0, "H9": 0.04, "H10": 0.0, "H11": 0.03, "H12": 0.04, "C1": 0.63, "C2": -0.07, "C3": -0.44, "C4": -0.45, "C5": 0.3}, "mean_basin_volumes_Å3": {"N": 8.7, "H": 6.8, "Ga": 12.5, "C": 10.9}}, "ground_state": {"method": "r²SCAN+rVV10", "program": "our DFT code", "energy_above_hull_meV_per_atom": 160, "magnetic_order": "none"}, "notes_on_the_results": {"notes": ["The basins leave out 2% of the cell, where the density is under 0.001 electrons per bohr³.", "The remaining notes are on the crystal's structure and ground state.", "Its volume ends 7% smaller than in the measured structure from which it began. The calculation leaves out thermal and zero-point expansion."]}, "run_times": {"this_property": ["Our DFT code, r²SCAN+rVV10 single point with Bader charges (74 atoms, 60 k-points): 31 s on 16 vCPUs (AMD EPYC)."]}}